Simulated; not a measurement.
{"formula": "Fe2AlGe", "space_group": "Pm-3m", "property": "a calculation that gave no result", "of": {"calculation": "magnetocrystalline anisotropy", "settings": {"functional": "r2SCAN", "self-consistent": false}}, "method": {"name": "magnetocrystalline anisotropy, for the crystal as relaxed in r²SCAN", "program": "dft"}, "notes": ["The remaining notes are on the crystal's structure and ground state.", "r²SCAN puts the magnetic metals Cr, Fe and Co too low in energy beside many of their compounds, so one that has been made can seem unstable, most of all where that element is among its competing phases.", "r²SCAN can give a metal moments that are too large, or that the real one lacks, and can choose the wrong order."], "caution": "The crystal's structure or ground state is in some doubt; see the notes after the results.", "structure": {"cell": {"a": 5.768}, "sites": [["Fe", "8g", 0.256, 0.256, 0.256], ["Al", "1a", 0, 0, 0], ["Al", "3d", 0.5, 0, 0], ["Ge", "1b", 0.5, 0.5, 0.5], ["Ge", "3c", 0, 0.5, 0.5]], "relaxed_in": "r²SCAN", "starting_structure": "a calculated one from the Open Quantum Materials Database"}, "ground_state": {"method": "r²SCAN", "program": "dft", "energy_above_hull_meV_per_atom": 195, "magnetic_order": "ferrimagnetic", "kind_of_order_is_decided_in_this_method": false}, "notes_on_the_results": {"notes": ["The anisotropy is not settled, since the spins' response to spin–orbit coupling comes out unstable. An unstable response may be the method's fault, or the calculated collinear order may be no minimum.", "The remaining notes are on the crystal's structure and ground state.", "The magnetic order is undecided, since the lowest states are too close to rank with confidence.", "In its magnetic order, a distortion strains the crystal by up to 0.2% and shifts atoms by up to 0.08 Å, which is averaged out in the structure that is given."]}, "run_times": {"this_calculation": ["r²SCAN single point with force-theorem magnetic anisotropy, stopped by an error, 3 runs (16 atoms, 256 k-points, spin-polarised): 86 s to 3.3 min each on 16 vCPUs (AMD EPYC), summing to 6.2 min."]}}